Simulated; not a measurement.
{"formula": "LaAgI4", "space_group": "C2/m", "property": "relaxed structure and formation energy", "method": {"name": "r²SCAN+rVV10", "program": "our DFT code", "known_error": "On layered crystals in our tests, it missed measured formation enthalpies by 0.08 eV per atom and volumes by 1.9% on average. Its competing phases and elements may have used any of our builds. Put on one zero, their energies agreed within 0.13 meV per atom in nine of ten, but about one magnetic run in fifty ended in another state."}, "notes": ["A learned potential took the relaxation's first steps, and DFT finished it. No distortion of lower symmetry was looked for, except any that an order of spins or orbitals brings, so the crystal may be unstable against one.", "The values with spin–orbit coupling rest on a further run, with no atom moved. All the others leave it out. In our tests on six compounds, our DFT code and VASP differed by 0.01 eV per atom on average in the coupling's effect on the formation energy.", "The hull is built from a list of measured and predicted phases of these elements, in the same method. Most of those were relaxed by a learned potential and then loosely by DFT, which in a few left the potential's cell as it was.", "In our tests the cohesive energies of 22 transition metals missed by 0.4 eV per atom on average, and a compound carries its elements' errors in proportion.", "A label such as I1 counts that element's sites, in the structure's order.", "Our list of phases has no other structure of this formula, so none was compared.", "r²SCAN+rVV10 puts Cu's and Ag's filled d levels too high, so such a compound's gap is typically 1 to 2 eV too narrow, and can close."], "structure": {"cell": {"a": 15.804, "b": 4.507, "c": 7.439, "beta": 116.34}, "sites": [["Ag", "2a", 0, 0, 0], ["La", "2d", 0, 0.5, 0.5], ["I", "4i", 0.1353, 0, 0.469], ["I", "4i", 0.3777, 0, 0.0344]], "relaxed_in": "r²SCAN+rVV10", "before_relaxation": {"source": "a calculated one from the Alexandria database", "space_group": "C2/m", "cell": {"a": 17.106, "b": 4.538, "c": 7.729, "beta": 115.39}, "sites": [["Ag", "2a", 0, 0, 0], ["La", "2d", 0, 0.5, 0.5], ["I", "4i", 0.126, 0, 0.4718], ["I", "4i", 0.3928, 0, 0.0513]]}}, "values": {"formation_energy_eV_per_atom": -1.202, "energy_above_hull_meV_per_atom": 70, "cohesive_energy_eV_per_atom": 3.4, "band_gap_eV": 1.99, "gap_is_direct": true, "least_direct_gap_eV": 1.99, "density_g_per_cm3": 5.28, "volume_Å3_per_atom": 39.57, "magnetic_order": "none", "formation_energy_with_spin_orbit_eV_per_atom": -1.187, "band_gap_with_spin_orbit_eV": 1.93, "least_direct_gap_with_spin_orbit_eV": 1.93, "dimensions_of_bonding": 2, "is_polar": false, "nearest_neighbours_Å": {"Ag–I": 3.05, "La–I": 3.13}, "neighbours": {"Ag": "6 I (4 at 3.05 and 2 at 3.18 Å) [AgI₆ octahedron, angles 85 to 95°]", "La": "6 I (2 at 3.13 and 4 at 3.18 Å) [LaI₆ octahedron]", "I1": "1 Ag at 3.18 Å and 2 La at 3.18 Å", "I2": "2 Ag at 3.05 Å and 1 La at 3.13 Å"}, "lowest_mixture_of_other_formulas": [{"formula": "LaI3", "space_group": "Cmcm", "share_of_atoms": 0.667, "formation_energy_eV_per_atom": -1.773, "structure_is_from": "the Materials Project"}, {"formula": "AgI", "space_group": "P6_3mc", "share_of_atoms": 0.333, "formation_energy_eV_per_atom": -0.269, "structure_is_from": "the Materials Project"}], "energy_above_that_mixture_meV_per_atom": 70}, "notes_on_the_results": {"notes": ["Through its 6 I, Ag shares edges with 2 Ag and 4 La. Through its 6 I, La shares edges with 4 Ag and 2 La.", "The strongest bonds, judged by their lengths, form layers, and the shortest contact between those is I–I at 4.12 Å.", "The formation energy is relative to fcc Ag, double hcp La and solid I₂.", "No moments survive from a start with parallel spins.", "The band gap is direct, at the zone-boundary point k = (1, 0, −0.5). The conduction bands are as low at the zone-boundary point k = (1, 0, 0), to within 0.01 eV. Here k is in the reciprocal axes of the conventional cell."]}, "run_times": {"relaxation_and_ground_state": ["The learned potential PET-MAD, first guess at the structure, which DFT may not use (6 atoms): 11 s on 4 vCPUs (Intel Xeon).", "Our DFT code, r²SCAN+rVV10 single point, 2 runs (6 atoms): 9 s (24 k-points) and 18 s (45 k-points, spin-polarised) on 4 vCPUs (Intel Xeon).", "Our DFT code, r²SCAN+rVV10 relaxation (6 atoms, 45 k-points, 8 steps): 31 s on 4 vCPUs (Intel Xeon).", "Our DFT code, r²SCAN+rVV10 relaxation (6 atoms, 160 k-points, 3 steps): 8 s on 16 vCPUs (Intel Xeon).", "Our DFT code, r²SCAN+rVV10 single point with band energies (6 atoms, 45 k-points, bands at 104 k-points): 9 s on 16 vCPUs (Intel Xeon).", "Our DFT code, r²SCAN+rVV10 single point with band energies (6 atoms, 45 k-points, bands at 34 k-points): 20 s on 4 vCPUs (Intel Xeon).", "Our DFT code, r²SCAN+rVV10+SOC single point with band energies (6 atoms, 24 k-points, bands at 11 k-points): 7 s on 16 vCPUs (Intel Xeon).", "Together these used 12 vCPU-minutes."]}}